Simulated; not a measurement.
{"material": "amorphous Si₀.₈Al₀.₂N₁.₂₇ on 4H-SiC", "family": "amorphous insulators on GaN and silicon carbide", "design": {"channel": "4H-SiC", "host": "Si", "guest": "Al", "share": 0.2, "nitrogen": 1}, "what": "one cell of amorphous Si₀.₈Al₀.₂N₁.₂₇", "formula": "Al12N76Si48", "method": "Quenched from the melt with the learned potential PET-MAD, which also gave the vibrations, and relaxed with its cell in r²SCAN (our DFT code). The gap with vibrations is from one snapshot, so its difference from the gap at rest is noisy. A gap is at Γ. It passes over one filled level for every 20 anions, and up to as many empty ones that are spread over fewer than ten atoms. The optical permittivity is from r²SCAN in VASP.", "check_against_measurements": {"summary": "Barriers for holes were compared with 18 photoemission values from three groups, mostly of simple oxides on GaN. A change of insulator within one group's values was 0.63 eV off, against 1.03 eV for predicting no change, but among the metal oxides alone it was hardly better than predicting no change. Barriers for electrons failed the same check (1.6 eV off, no better than no change), and oxynitrides, the interface's own dipole and the other properties are unchecked.", "properties": {"barrier for holes": {"bar": "missed, with an error in a change of 0.63 eV, where 0.5 was allowed and predicting no change gives 1.03", "least_change_taken_as_resolved": "0.65 eV"}}, "failed": {"barrier for electrons": "an error in a change of 1.63 eV, against a bar of 0.50 and 1.60 for predicting no change"}}, "known_limit": "Against 12 measured cases on GaN and SiC, ten of this method's conduction edges were within about 0.8 eV, as often high as low. MgO's was about 3 eV too low, and that of an oxide of Al and Ti 1.5 eV too high. So a change in the barrier for electrons between insulators was no better than predicting none.", "caveats": ["By our own rule, a cell is partly crystallised if its cations' strongest Bragg peak is over half a perfect crystal's. Glassy ones have 0.15 to 0.4 of it, and some lie between.", "The hybrid's gaps of these glasses can miss those of real films by about 2 eV either way. Silica's is 9.9 eV against a measured 8.9 (Afanas'ev and Stesmans, 2000), and MgO's barriers on GaN are 2.3 eV for holes and 0.1 for electrons, against a measured 1.2 and 2.8 (Supardan and colleagues, 2019)."], "quench_ps": 13.8, "partly_crystallised": false, "density_g_cm3": 2.871, "optical_permittivity_zz": 3.976, "gap_ev": {"r2scan": 3.399, "hse06": 4.23, "dielectric_dependent_pbe0": 4.994, "dielectric_dependent_pbe0_with_vibrations": 4.727}, "cations": {"Al": {"anions_around": 3.833, "median_bond_angstrom": 1.88}, "Si": {"anions_around": 3.979, "median_bond_angstrom": 1.739}}, "largest_force_left_ev_angstrom": 0.047, "structure_from_learned_potential": {"lattice_angstrom": [[11.668, 0.0, 0.0], [0.0, 11.668, 0.0], [0.0, 0.0, 11.668]], "sites_fractional": [["Al", 0.6785, 0.5675, 0.9125], ["N", 0.1469, 0.2965, 0.3179], ["N", 0.7768, 0.6888, 0.3724], ["Si", 0.0288, 0.3403, 0.0287], ["N", 0.1972, 0.3891, 0.7611], ["N", 0.1908, 0.8069, 0.7758], ["N", 0.3618, 0.4099, 0.932], ["N", 0.479, 0.4373, 0.4505], ["Al", 0.6111, 0.324, 0.3984], ["Si", 0.579, 0.9073, 0.135], ["N", 0.5146, 0.2933, 0.2797], ["N", 0.7157, 0.8998, 0.0657], ["N", 0.8576, 0.1065, 0.7506], ["N", 0.7192, 0.4485, 0.414], ["Si", 0.5478, 0.7388, 0.8001], ["N", 0.029, 0.0713, 0.3172], ["N", 0.0582, 0.0033, 0.8706], ["Al", 0.0682, 0.3677, 0.4456], ["Si", 0.6627, 0.3217, 0.969], ["N", 0.4391, 0.8183, 0.4562], ["N", 0.5777, 0.2172, 0.0271], ["N", 0.2412, 0.192, 0.8845], ["Si", 0.0819, 0.7682, 0.3713], ["Al", 0.1146, 0.6665, 0.7767], ["Si", 0.1968, 0.5822, 0.5337], ["Al", 0.489, 0.2255, 0.1496], ["Si", 0.0199, 0.1235, 0.1772], ["Al", 0.9231, 0.968, 0.7823], ["N", 0.817, 0.9112, 0.2754], ["Si", 0.748, 0.5668, 0.3093], ["Si", 0.45, 0.7186, 0.5675], ["N", 0.588, 0.5834, 0.2863], ["Si", 0.3113, 0.7562, 0.4095], ["N", 0.8213, 0.85, 0.8436], ["Si", 0.747, 0.009, 0.5778], ["N", 0.3218, 0.6605, 0.5312], ["Si", 0.4653, 0.5011, 0.9824], ["N", 0.6487, 0.4618, 0.6627], ["N", 0.0271, 0.9337, 0.6662], ["Al", 0.0901, 0.1607, 0.8373], ["Si", 0.4522, 0.7154, 0.0141], ["N", 0.6876, 0.274, 0.825], ["Si", 0.571, 0.5451, 0.4266], ["Si", 0.4004, 0.3596, 0.3494], ["Si", 0.3153, 0.7433, 0.8049], ["Si", 0.5647, 0.121, 0.5533], ["Si", 0.9426, 0.9179, 0.5546], ["N", 0.8847, 0.0679, 0.5227], ["N", 0.3662, 0.8091, 0.9333], ["N", 0.8212, 0.3104, 0.6256], ["N", 0.1953, 0.8674, 0.3775], ["Si", 0.7041, 0.9135, 0.9171], ["Si", 0.2815, 0.2943, 0.9829], ["N", 0.932, 0.2758, 0.431], ["N", 0.6837, 0.0571, 0.9009], ["N", 0.4436, 0.0667, 0.8503], ["N", 0.5802, 0.2592, 0.5353], ["Si", 0.057, 0.3519, 0.7659], ["N", 0.2028, 0.4264, 0.5252], ["N", 0.6579, 0.0141, 0.4603], ["N", 0.8368, 0.6411, 0.6346], ["Si", 0.3079, 0.4735, 0.8055], ["Si", 0.1864, 0.3898, 0.2099], ["N", 0.3467, 0.2059, 0.089], ["N", 0.3334, 0.2183, 0.6533], ["N", 0.1263, 0.5235, 0.2123], ["N", 0.9699, 0.8304, 0.4464], ["Si", 0.1473, 0.9363, 0.7457], ["N", 0.9909, 0.7334, 0.2611], ["Si", 0.3079, 0.093, 0.5768], ["Si", 0.2757, 0.3591, 0.6398], ["Si", 0.0225, 0.9813, 0.0133], ["N", 0.2554, 0.0273, 0.7052], ["Si", 0.6871, 0.5978, 0.6348], ["Si", 0.9141, 0.1914, 0.643], ["N", 0.5759, 0.8604, 0.8724], ["N", 0.9796, 0.2603, 0.1459], ["N", 0.0187, 0.2865, 0.8952], ["Al", 0.5161, 0.3912, 0.6079], ["N", 0.9639, 0.4744, 0.013], ["N", 0.2636, 0.6093, 0.8258], ["N", 0.1289, 0.0568, 0.0937], ["N", 0.0489, 0.2269, 0.6836], ["N", 0.5771, 0.6387, 0.5396], ["N", 0.5204, 0.6362, 0.9048], ["N", 0.4394, 0.0546, 0.5184], ["N", 0.9091, 0.0589, 0.0943], ["Si", 0.9243, 0.5264, 0.8692], ["N", 0.9796, 0.6627, 0.8598], ["Si", 0.9646, 0.5596, 0.619], ["Si", 0.2563, 0.1082, 0.1366], ["Si", 0.1688, 0.015, 0.3642], ["Si", 0.8722, 0.785, 0.3384], ["N", 0.848, 0.5164, 0.2161], ["Si", 0.2565, 0.2126, 0.3689], ["N", 0.6715, 0.6982, 0.7428], ["N", 0.7874, 0.1436, 0.2937], ["N", 0.4961, 0.9901, 0.0426], ["N", 0.4195, 0.5907, 0.0888], ["Al", 0.9876, 0.5884, 0.2066], ["Si", 0.45, 0.929, 0.915], ["N", 0.9559, 0.478, 0.4984], ["Al", 0.5087, 0.9499, 0.415], ["N", 0.9534, 0.8566, 0.0497], ["N", 0.9817, 0.4714, 0.7423], ["N", 0.7689, 0.3448, 0.067], ["Al", 0.8267, 0.2236, 0.1496], ["N", 0.1729, 0.3434, 0.0689], ["N", 0.8094, 0.883, 0.6169], ["N", 0.5806, 0.9749, 0.2644], ["Al", 0.8907, 0.7392, 0.9602], ["Si", 0.2439, 0.5773, 0.2839], ["N", 0.2707, 0.0855, 0.276], ["N", 0.3913, 0.4408, 0.6872], ["Si", 0.5517, 0.098, 0.9547], ["N", 0.5167, 0.7748, 0.1325], ["N", 0.7883, 0.4795, 0.8378], ["Si", 0.8281, 0.487, 0.0745], ["N", 0.7884, 0.6212, 0.0118], ["N", 0.3504, 0.68, 0.2856], ["Si", 0.9103, 0.14, 0.3874], ["Si", 0.7127, 0.0132, 0.318], ["Si", 0.798, 0.767, 0.7114], ["Si", 0.7191, 0.1361, 0.7847], ["Si", 0.4785, 0.6524, 0.213], ["N", 0.0915, 0.6322, 0.6223], ["Si", 0.8465, 0.9251, 0.1299], ["N", 0.4355, 0.755, 0.7111], ["Si", 0.3266, 0.1339, 0.7845], ["N", 0.1662, 0.6462, 0.3978], ["N", 0.3153, 0.4462, 0.2667], ["N", 0.5946, 0.4472, 0.9746], ["N", 0.2059, 0.1114, 0.4734], ["Si", 0.7451, 0.3806, 0.7377], ["N", 0.6526, 0.0778, 0.6648], ["Si", 0.8466, 0.3813, 0.4922]]}, "structure_after_r2scan": {"lattice_angstrom": [[11.66, 0.099, 0.092], [0.099, 11.57, 0.124], [0.092, 0.124, 11.735]], "sites_fractional": [["Al", 0.6717, 0.5801, 0.8928], ["N", 0.1484, 0.2978, 0.3179], ["N", 0.7777, 0.6879, 0.3796], ["Si", 0.034, 0.3362, 0.0321], ["N", 0.1879, 0.4002, 0.7594], ["N", 0.1914, 0.8074, 0.7731], ["N", 0.3663, 0.4087, 0.9306], ["N", 0.4769, 0.4391, 0.4507], ["Al", 0.6101, 0.3262, 0.3988], ["Si", 0.5779, 0.9072, 0.1373], ["N", 0.5167, 0.2934, 0.2817], ["N", 0.7161, 0.8938, 0.0671], ["N", 0.8557, 0.1034, 0.7508], ["N", 0.7185, 0.4489, 0.4137], ["Si", 0.5442, 0.7439, 0.7979], ["N", 0.0286, 0.0699, 0.3203], ["N", 0.0581, 0.0021, 0.8725], ["Al", 0.0697, 0.3696, 0.442], ["Si", 0.6647, 0.3189, 0.9658], ["N", 0.4378, 0.8198, 0.4524], ["N", 0.5748, 0.221, 0.0272], ["N", 0.2431, 0.1946, 0.886], ["Si", 0.0805, 0.7683, 0.373], ["Al", 0.1212, 0.666, 0.7746], ["Si", 0.1963, 0.5806, 0.5334], ["Al", 0.4893, 0.2234, 0.1546], ["Si", 0.0217, 0.1193, 0.1801], ["Al", 0.9247, 0.968, 0.7862], ["N", 0.8149, 0.9109, 0.2756], ["Si", 0.7438, 0.5725, 0.3115], ["Si", 0.4453, 0.7217, 0.5668], ["N", 0.5877, 0.5883, 0.2896], ["Si", 0.3104, 0.7588, 0.4084], ["N", 0.8209, 0.8478, 0.843], ["Si", 0.7458, 0.0103, 0.5771], ["N", 0.3182, 0.6639, 0.5321], ["Si", 0.4703, 0.5017, 0.9756], ["N", 0.6491, 0.4614, 0.6695], ["N", 0.026, 0.9334, 0.6677], ["Al", 0.0949, 0.1592, 0.8405], ["Si", 0.4495, 0.7165, 0.0163], ["N", 0.691, 0.2721, 0.8239], ["Si", 0.5678, 0.5476, 0.4288], ["Si", 0.4001, 0.3601, 0.3507], ["Si", 0.3159, 0.7465, 0.8072], ["Si", 0.5624, 0.1218, 0.5553], ["Si", 0.9423, 0.9178, 0.5573], ["N", 0.8842, 0.0699, 0.5244], ["N", 0.3646, 0.8136, 0.934], ["N", 0.8216, 0.3039, 0.6171], ["N", 0.1936, 0.8661, 0.3802], ["Si", 0.7024, 0.9123, 0.9195], ["Si", 0.2857, 0.2925, 0.9851], ["N", 0.9335, 0.2799, 0.4214], ["N", 0.6829, 0.0572, 0.9036], ["N", 0.4445, 0.0701, 0.8511], ["N", 0.5801, 0.261, 0.537], ["Si", 0.052, 0.3502, 0.7707], ["N", 0.2031, 0.4261, 0.5234], ["N", 0.6576, 0.0154, 0.4607], ["N", 0.8344, 0.6425, 0.6354], ["Si", 0.3059, 0.473, 0.8064], ["Si", 0.1877, 0.3913, 0.2094], ["N", 0.3495, 0.2017, 0.0905], ["N", 0.3294, 0.2207, 0.6535], ["N", 0.1252, 0.5262, 0.2121], ["N", 0.9683, 0.83, 0.4499], ["Si", 0.1463, 0.9383, 0.7457], ["N", 0.9902, 0.7363, 0.2647], ["Si", 0.306, 0.0958, 0.5785], ["Si", 0.272, 0.3625, 0.6401], ["Si", 0.0244, 0.9811, 0.0161], ["N", 0.2548, 0.0295, 0.709], ["Si", 0.6862, 0.5976, 0.6329], ["Si", 0.9157, 0.1867, 0.6436], ["N", 0.5772, 0.8616, 0.8695], ["N", 0.9813, 0.2576, 0.1477], ["N", 0.0203, 0.2838, 0.9003], ["Al", 0.5147, 0.3917, 0.6086], ["N", 0.9663, 0.4704, 0.0202], ["N", 0.2674, 0.6114, 0.8286], ["N", 0.1307, 0.0517, 0.0957], ["N", 0.0469, 0.2257, 0.6895], ["N", 0.574, 0.6386, 0.5429], ["N", 0.5161, 0.641, 0.9042], ["N", 0.4385, 0.056, 0.5212], ["N", 0.9092, 0.0583, 0.0973], ["Si", 0.9218, 0.5383, 0.8921], ["N", 0.9897, 0.663, 0.8604], ["Si", 0.961, 0.5614, 0.6152], ["Si", 0.2577, 0.1037, 0.1384], ["Si", 0.1675, 0.0153, 0.3681], ["Si", 0.8709, 0.7858, 0.3433], ["N", 0.8395, 0.5298, 0.209], ["Si", 0.2573, 0.2118, 0.3687], ["N", 0.6716, 0.6902, 0.7506], ["N", 0.7868, 0.1456, 0.2943], ["N", 0.4973, 0.9899, 0.0421], ["N", 0.4282, 0.5859, 0.0895], ["Al", 0.9851, 0.5907, 0.2136], ["Si", 0.4511, 0.9319, 0.9165], ["N", 0.9543, 0.4789, 0.498], ["Al", 0.5076, 0.9538, 0.4152], ["N", 0.9533, 0.855, 0.0492], ["N", 0.9587, 0.4669, 0.7439], ["N", 0.7672, 0.3419, 0.0656], ["Al", 0.8295, 0.2175, 0.1478], ["N", 0.1763, 0.3436, 0.0704], ["N", 0.8071, 0.8821, 0.6175], ["N", 0.5802, 0.9787, 0.2639], ["Al", 0.8984, 0.7464, 0.9528], ["Si", 0.2407, 0.5779, 0.2852], ["N", 0.269, 0.0843, 0.2779], ["N", 0.3877, 0.4401, 0.6877], ["Si", 0.5492, 0.1018, 0.9555], ["N", 0.5137, 0.775, 0.1326], ["N", 0.8427, 0.4537, 0.8019], ["Si", 0.8281, 0.4785, 0.0767], ["N", 0.8002, 0.6035, 0.9779], ["N", 0.3469, 0.6801, 0.2853], ["Si", 0.9093, 0.1428, 0.3864], ["Si", 0.7121, 0.0155, 0.318], ["Si", 0.7967, 0.7666, 0.712], ["Si", 0.7173, 0.1322, 0.7839], ["Si", 0.476, 0.6512, 0.2138], ["N", 0.0905, 0.623, 0.6275], ["Si", 0.8456, 0.9226, 0.1311], ["N", 0.4345, 0.7611, 0.7091], ["Si", 0.3268, 0.1359, 0.7846], ["N", 0.1622, 0.6429, 0.3994], ["N", 0.3151, 0.4471, 0.2662], ["N", 0.6036, 0.4502, 0.949], ["N", 0.205, 0.1108, 0.4754], ["Si", 0.7484, 0.3697, 0.7274], ["N", 0.6506, 0.0765, 0.6661], ["Si", 0.847, 0.3815, 0.4863]]}, "run_times": ["r²SCAN and HSE06 on the channel's crystal in our DFT code (8 atoms): 8 s on 16 vCPUs (Intel Xeon).", "melt, quench and vibrations of the glass with PET-MAD, 6 runs (136 atoms): 3,605 to 3,691 s each on 4 vCPUs (AMD EPYC).", "r²SCAN relaxation of the glass in our DFT code, 5 runs (136 atoms): 85 to 642 s each on 16 vCPUs (AMD EPYC, Intel Xeon).", "levels of the glass in our DFT code, once with HSE06 and twice with dielectric-dependent PBE0, 5 runs (136 atoms): 170 to 253 s each on 16 vCPUs (AMD EPYC).", "r²SCAN relaxation of the glass in our DFT code, with no result: 170 s on 16 vCPUs (AMD EPYC).", "melt and quench of the insulator on the channel with PET-MAD, 10 runs (312 atoms): 1,284 to 2,610 s each on 16 vCPUs (AMD EPYC).", "r²SCAN relaxation of the stack in our DFT code, 10 runs (408 atoms): 209 to 476 s each on 16 vCPUs (AMD EPYC, Intel Xeon)."]}